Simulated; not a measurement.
{"formula": "Ca5Ga2Sb6", "space_group": "Pbam", "property": "point defect", "of": {"defect": "Te on Sb's site", "site": ["Sb", "4h", 0.1553, 0.0922, 0.5]}, "method": {"name": "HSE06 supercell at one k-point, with the atoms held where r²SCAN+rVV10 left them after a search in PBEsol, and corrected for its size", "program": "VASP 6.6.1, with our DFT code for the band gap and the permittivities, and pydefect 0.10.1 for the correction"}, "notes": ["Only the nearest neighbours are listed, so longer bonds may be left out.", "A shallow level's depth isn't the hybrid's own, since the model takes its mass and permittivity from the study in r²SCAN.", "The remaining notes are on the crystal's structure and ground state.", "The ground state's band edges weren't searched for again with spin–orbit coupling, so its gap with that may be too wide. The ground state's two gaps alone don't show whether spin–orbit coupling has inverted the bands."], "caution": "Some of these results are doubtful; see the notes after them.", "values": {"host_band_gap_eV": 0.37, "stable_charges": [1, 0], "transition_levels": [{"charges": "+1/0", "above_valence_band_eV": 0.36, "below_conduction_band_eV": 0.01, "kind": "shallow donor"}]}, "structure": {"cell": {"a": 12.056, "b": 13.959, "c": 4.439}, "sites": [["Ca", "2a", 0, 0, 0], ["Ca", "4g", 0.0914, 0.2475, 0], ["Ca", "4g", 0.1726, 0.516, 0], ["Ga", "4h", 0.1704, 0.7113, 0.5], ["Sb", "4g", 0.1624, 0.8219, 0], ["Sb", "4h", 0.0242, 0.4002, 0.5], ["Sb", "4h", 0.1553, 0.0922, 0.5]], "relaxed_in": "r²SCAN+rVV10", "starting_structure": "a calculated one from the Materials Project"}, "ground_state": {"method": "r²SCAN+rVV10", "program": "our DFT code", "energy_above_hull_meV_per_atom": 0, "magnetic_order": "none"}, "notes_on_the_results": {"notes": ["Charges from +1 to −1 were calculated, in a supercell of 78 atoms whose images lie 12.1 Å apart. There, at one mean-value k-point, away from Γ, VASP relaxed 14 defect structures with PBEsol, and then, with r²SCAN+rVV10, the best at each charge that the defect held. A relaxation stops, often at its first step in the second functional, once it is predicted to gain under 4 meV more in the first or 8 meV in the second, and that gain is counted. One that runs out of steps may have up to 50 meV left. The size correction (after Kumagai and Oba) uses a static permittivity of 17 to 21 by axis, from our DFT code's perturbation theory with r²SCAN. That functional gives this crystal a direct gap of only 0.14 eV, so the permittivity is a rough one, from a coarse k-mesh that avoids the points of high symmetry. Of three sites it is on the one that is lowest at a charge of +1, by 0.26 and 0.56 eV in PBEsol. Its other charges were started only there, and on another site its levels may differ.", "VASP then ran HSE06 on four of the defect's structures and on the perfect cell, with the atoms held. Those are the states that were stable in r²SCAN or might become so, and the hybrid hasn't tested any other charge. The valence-band top is the perfect cell's highest level, moved by r²SCAN's step from its k-point to the true top, and the gap of 0.4 eV is HSE06's by our DFT code. These values leave out spin–orbit coupling, which narrows the ground state's gap by 0.04 eV.", "As the Fermi level rises through the gap, the defect's charge goes from +1 to 0. (+1/0) is shallow: no deeper state of its electron was found, and a hydrogen-like model with a calculated band mass of 0.3 free-electron masses binds it by roughly 0.012 eV. No negative state was found to be stable in the gap (though the crossing (+1/−1) lies only 0.11 eV inside the conduction band).", "Counting from the valence-band top, the study from r²SCAN+rVV10's energies, in the same gap, has (+1/0) shallow, about 0.012 eV from the conduction-band bottom by a hydrogen-like model.", "At a charge of +1, it has 1 Ga at 2.85 Å and 6 Ca at 3.25 Å, where Sb had 1 Ga at 2.68 Å and 6 Ca at 3.18 to 3.22 Å.", "The remaining notes are on the crystal's structure and ground state.", "In r²SCAN+rVV10, a gap as narrow as this crystal's is often half the real one, or less."], "on_the_method": {"known_error": "Twenty donors' levels were 0.13 eV from measured ones on average, but the eight deeper than 0.1 eV were 0.3 off and the worst 1.2."}}, "run_times": {"this_property": ["Our DFT code, r²SCAN single point (26 atoms, 12 k-points): 32 s on 4 vCPUs (AMD EPYC).", "Our DFT code, r²SCAN single point (26 atoms, 81 k-points): 24 s on 16 vCPUs (AMD EPYC).", "Our DFT code, r²SCAN single point with band energies, 4 runs (26 atoms, 40 k-points): from 21 s (bands at 7 k-points) to 43 s (bands at 71 k-points) on 16 vCPUs (AMD EPYC), summing to 1.8 min.", "Our DFT code, HSE06 single point with band energies, 3 runs (26 atoms, 12 k-points): from 6.2 min (bands at 3 k-points) to 8.9 min (bands at 6 k-points) on 32 vCPUs (AMD EPYC), summing to 22 min.", "Our DFT code, r²SCAN single point with band energies (26 atoms, 32 k-points, bands at 4 k-points): 18 s on 16 vCPUs (AMD EPYC).", "Our DFT code, r²SCAN DFPT permittivity and Born charges with their ground state (26 atoms, 12 k-points): 11 min on 16 vCPUs (AMD EPYC).", "Our DFT code, r²SCAN DFPT Γ-point phonons with their ground state (26 atoms, 12 k-points): 43 min on 16 vCPUs (AMD EPYC).", "pydefect, finite-size charge corrections, 15 runs: 2 to 3 s each on 4 vCPUs (AMD EPYC), summing to 36 s.", "Its runs, timed or not, include those on the perfect crystal, and the semilocal search for the defect's structures."]}}